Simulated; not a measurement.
{"formula": "CeIr2Sn2", "space_group": "P4/nmm", "property": "magnetic moments under pressure", "method": {"name": "r²SCAN, from cells of slightly less and more volume with the shape and atoms relaxed, at 0 K", "program": "dft", "known_error": "In our tests of r²SCAN on three strongly magnetic metals, the net moment's fall with pressure was within 12% of the measured one in two of them, but three times too small in YFe₂, and in 29 crystals whose d ln m/d ln V was 1 or more, another meta-GGA found no magnetic order in half, and typically differed by a factor of two in the rest."}, "notes": ["The values leave out spin–orbit coupling.", "The remaining notes are on the crystal's structure and ground state.", "r²SCAN leaves the 4f electron of trivalent Ce at the Fermi level, which can make an insulator a metal. A partly filled 4f shell has several states in r²SCAN, and a calculation can end in one that is up to 0.1 eV per atom above the lowest.", "r²SCAN can give a metal moments that are too large, or that the real one lacks, and can choose the wrong order."], "caution": "The crystal's structure or ground state is in some doubt; see the notes after the results.", "structure": {"origin_choice": 2, "cell": {"a": 4.457, "c": 10.874}, "sites": [["Ce", "2c", 0.25, 0.25, 0.2494], ["Ir", "2a", 0.75, 0.25, 0], ["Ir", "2c", 0.25, 0.25, 0.6335], ["Sn", "2b", 0.75, 0.25, 0.5], ["Sn", "2c", 0.25, 0.25, 0.8701]], "relaxed_in": "r²SCAN", "starting_structure": "a calculated one from the Materials Project"}, "values": {"log_moment_slope_with_log_volume": 0.69, "hydrostatic_bulk_modulus_GPa": 135}, "ground_state": {"method": "r²SCAN", "program": "dft", "energy_above_hull_meV_per_atom": 29, "magnetic_order": "antiferromagnetic", "kind_of_order_is_decided_in_this_method": false}, "notes_on_the_results": {"notes": ["With 2% less and more volume (steps of 0.02 in ln V), and the shape and atoms relaxed, in the same magnetic order, the pressure changes by +2.82 and −2.57 GPa, which is a bulk modulus of 135 GPa. Each 1% of volume changes a by 0.39% and c by 0.22%.", "The integral of the spin density's size, which is 0.22 μB per atom, changes by −1.47% when squeezed and by +1.31% when stretched, so d ln m/d ln V is 0.69.", "The remaining notes are on the crystal's structure and ground state.", "The magnetic order is undecided, since the lowest states are too close to rank with confidence."]}, "run_times": {"this_property": ["r²SCAN relaxation in a fixed cell, 6 runs (40 atoms, 108 k-points, spin-polarised): from 23 min (3 steps) to 30 min (4 steps) on 16 vCPUs (AMD EPYC), summing to 2.6 h."]}}